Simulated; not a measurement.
{"series": "The ions of YCp₃₋ₙ(SiH3)ₙ, in the gas", "what_changes": "the number of Cp ligands that SiH3 replaces, n", "about": "These values are gathered from the members' own records, and the series may have further members that aren't given here. A pair of members is compared in the methods that have both. The methods disagree on it if two put it in opposite orders, each by more than any stated margin, and it's otherwise too close to tell if one is within that margin. Signs are counted likewise. A percentage is null where the mean size is within the margin. Agreement between methods doesn't show that they're right.", "quantities": [{"quantity": "the vertical ionisation energy, in eV", "methods_and_checks": ["Single points in PySCF, in a triple-zeta basis with diffuse functions (quadruple zeta for CCSD(T)), on ωB97X-D3(BJ) structures, with a shared spin–orbit shift and, unless the value is vertical, zero-point energy. A member may never have been made. The check that follows covers only the members that are marked as within it. On 24 measured vertical ionisation energies of transition metals' compounds (d⁰ and d¹⁰ halides and oxides, metallocenes and two carbonyls), ωB97M-V is off by a mean of 0.22 eV (2.3%), which passes the limit of 5% that was set beforehand, as do its trends."], "members": [{"member": "YCp3", "ωB97M-V": 7.3, "PBE0-D3(BJ)": 6.92, "r²SCAN-D4": 6.78, "B2GP-PLYP-D3(BJ)": 7.02}, {"member": "YCp2(SiH3)", "ωB97M-V": 7.71, "PBE0-D3(BJ)": 7.5, "r²SCAN-D4": 7.44, "B2GP-PLYP-D3(BJ)": 7.55}, {"member": "Y(SiH3)3", "ωB97M-V": 8.53, "PBE0-D3(BJ)": 8.18, "r²SCAN-D4": 8.0, "B2GP-PLYP-D3(BJ)": 8.35, "CCSD(T)": 8.58}], "agreement": {"margin": 0.05, "all methods": {"on_each_member's_sign": {"agree": 3, "disagree": 0}, "on_each_pair's_order": {"agree": 3, "disagree": 0}}, "PBE0-D3(BJ) against ωB97M-V": {"on_each_member's_sign": {"agree": 3, "disagree": 0}, "on_each_pair's_order": {"agree": 3, "disagree": 0}, "mean_difference": -0.313, "mean_absolute_difference_as_percent_of_the_mean_size": 4.0, "mean_absolute_difference_in_changes_between_members_as_percent_of_their_mean_size": 13.8}, "r²SCAN-D4 against ωB97M-V": {"on_each_member's_sign": {"agree": 3, "disagree": 0}, "on_each_pair's_order": {"agree": 3, "disagree": 0}, "mean_difference": -0.44, "mean_absolute_difference_as_percent_of_the_mean_size": 5.6, "mean_absolute_difference_in_changes_between_members_as_percent_of_their_mean_size": 21.1}, "B2GP-PLYP-D3(BJ) against ωB97M-V": {"on_each_member's_sign": {"agree": 3, "disagree": 0}, "on_each_pair's_order": {"agree": 3, "disagree": 0}, "mean_difference": -0.207, "mean_absolute_difference_as_percent_of_the_mean_size": 2.6, "mean_absolute_difference_in_changes_between_members_as_percent_of_their_mean_size": 9.8}}}, {"quantity": "the adiabatic ionisation energy, in eV", "methods_and_checks": ["Single points in PySCF, in a triple-zeta basis with diffuse functions (quadruple zeta for CCSD(T)), on ωB97X-D3(BJ) structures, with a shared spin–orbit shift and, unless the value is vertical, zero-point energy. A member may never have been made. Each ion has the lowest form that any start reached. Other isomers weren't searched for, and may lie lower. The check that follows covers only the members that are marked as within it. On 23 measured adiabatic ionisation energies of transition metals' compounds (small oxides, carbonyls, Cp compounds and three monofluorides), ωB97M-V is off by a mean of 0.22 eV (2.9%), which passes the limit of 5% that was set beforehand, as do its trends."], "members": [{"member": "YCp3", "ωB97M-V": 7.17, "PBE0-D3(BJ)": 6.82, "r²SCAN-D4": 6.69, "B2GP-PLYP-D3(BJ)": 6.92}, {"member": "YCp2(SiH3)", "note": "YCp2(SiH3)⁺ has 1 new Y–H contact at a bonding distance (2.42 Å). So this value isn't comparable with an intact ion's.", "ωB97M-V": 7.02, "PBE0-D3(BJ)": 6.86, "r²SCAN-D4": 6.8, "B2GP-PLYP-D3(BJ)": 6.89}, {"member": "Y(SiH3)3", "note": "Y(SiH3)3⁺ has 2 new Y–H contacts at a bonding distance (2.11, 2.13 Å) and 1 new Si–Si contact at a bonding distance (2.31 Å). So this value isn't comparable with an intact ion's.", "ωB97M-V": 6.46, "PBE0-D3(BJ)": 6.29, "r²SCAN-D4": 6.24, "B2GP-PLYP-D3(BJ)": 6.43, "CCSD(T)": 6.62}], "agreement": {"margin": 0.05, "all methods": {"on_each_member's_sign": {"agree": 3, "disagree": 0}, "on_each_pair's_order": {"agree": 2, "disagree": 1}}, "PBE0-D3(BJ) against ωB97M-V": {"on_each_member's_sign": {"agree": 3, "disagree": 0}, "on_each_pair's_order": {"agree": 2, "disagree": 0, "too_close_to_tell": 1}, "mean_difference": -0.227, "mean_absolute_difference_as_percent_of_the_mean_size": 3.3, "mean_absolute_difference_in_changes_between_members_as_percent_of_their_mean_size": 26.8}, "r²SCAN-D4 against ωB97M-V": {"on_each_member's_sign": {"agree": 3, "disagree": 0}, "on_each_pair's_order": {"agree": 2, "disagree": 1}, "mean_difference": -0.307, "mean_absolute_difference_as_percent_of_the_mean_size": 4.5, "mean_absolute_difference_in_changes_between_members_as_percent_of_their_mean_size": 36.6}, "B2GP-PLYP-D3(BJ) against ωB97M-V": {"on_each_member's_sign": {"agree": 3, "disagree": 0}, "on_each_pair's_order": {"agree": 2, "disagree": 0, "too_close_to_tell": 1}, "mean_difference": -0.137, "mean_absolute_difference_as_percent_of_the_mean_size": 2.0, "mean_absolute_difference_in_changes_between_members_as_percent_of_their_mean_size": 31.0}}}, {"quantity": "the adiabatic electron affinity, in eV", "methods_and_checks": ["Single points in PySCF, in a triple-zeta basis with diffuse functions (quadruple zeta for CCSD(T)), on ωB97X-D3(BJ) structures, with a shared spin–orbit shift and, unless the value is vertical, zero-point energy. A member may never have been made. Each ion has the lowest form that any start reached. Other isomers weren't searched for, and may lie lower. The check that follows covers only the members that are marked as within it. On 36 measured adiabatic electron affinities of transition metals' compounds (mostly oxides and carbonyls, with only two halides), ωB97M-V is off by a mean of 0.20 eV (9.8%), which passes the limit of 12% that was set beforehand, as do its trends."], "members": [{"member": "YCp3", "note": "YCp3⁻ holds its electron so weakly that more diffuse functions might bind it markedly more.", "ωB97M-V": 0.25, "PBE0-D3(BJ)": 0.35, "r²SCAN-D4": 0.48, "B2GP-PLYP-D3(BJ)": 0.32}, {"member": "YCp2(SiH3)", "ωB97M-V": 0.51, "PBE0-D3(BJ)": 0.65, "r²SCAN-D4": 0.76, "B2GP-PLYP-D3(BJ)": 0.58}, {"member": "Y(SiH3)3", "ωB97M-V": 1.73, "PBE0-D3(BJ)": 1.79, "r²SCAN-D4": 1.85, "B2GP-PLYP-D3(BJ)": 1.73, "CCSD(T)": 1.81}], "agreement": {"margin": 0.05, "all methods": {"on_each_member's_sign": {"agree": 3, "disagree": 0}, "on_each_pair's_order": {"agree": 3, "disagree": 0}}, "PBE0-D3(BJ) against ωB97M-V": {"on_each_member's_sign": {"agree": 3, "disagree": 0}, "on_each_pair's_order": {"agree": 3, "disagree": 0}, "mean_difference": 0.1, "mean_absolute_difference_as_percent_of_the_mean_size": 12.0, "mean_absolute_difference_in_changes_between_members_as_percent_of_their_mean_size": 5.4}, "r²SCAN-D4 against ωB97M-V": {"on_each_member's_sign": {"agree": 3, "disagree": 0}, "on_each_pair's_order": {"agree": 3, "disagree": 0}, "mean_difference": 0.2, "mean_absolute_difference_as_percent_of_the_mean_size": 24.1, "mean_absolute_difference_in_changes_between_members_as_percent_of_their_mean_size": 8.8}, "B2GP-PLYP-D3(BJ) against ωB97M-V": {"on_each_member's_sign": {"agree": 3, "disagree": 0}, "on_each_pair's_order": {"agree": 3, "disagree": 0}, "mean_difference": 0.0467, "mean_absolute_difference_as_percent_of_the_mean_size": 5.6, "mean_absolute_difference_in_changes_between_members_as_percent_of_their_mean_size": 4.7}}}, {"quantity": "the peak of the total cross section for ionisation by electrons, in Å²", "methods_and_checks": ["The binary-encounter-Bethe (BEB) model, on PySCF's Hartree–Fock orbitals with its threshold moved to DFT's ionisation energy, or on G₀W₀'s levels from ωB97X-D3(BJ). Both have core potentials beyond Ne. On 1 measured peak cross section of a transition metal's compound, BEB on Hartree–Fock's levels is off by 0.30 Å² (2.0%), but that is too few to judge."], "members": [{"member": "YCp3", "BEB on Hartree–Fock's levels": 36.7, "BEB on G₀W₀'s levels": 41.9}, {"member": "YCp2(SiH3)", "BEB on Hartree–Fock's levels": 30.3, "BEB on G₀W₀'s levels": 34.0}, {"member": "Y(SiH3)3", "BEB on Hartree–Fock's levels": 19.5, "BEB on G₀W₀'s levels": 20.9}], "agreement": {"BEB on G₀W₀'s levels against BEB on Hartree–Fock's levels": {"on_each_member's_sign": {"agree": 3, "disagree": 0}, "on_each_pair's_order": {"agree": 3, "disagree": 0}, "mean_difference": 3.43, "mean_absolute_difference_as_percent_of_the_mean_size": 11.9, "mean_absolute_difference_in_changes_between_members_as_percent_of_their_mean_size": 22.1}}}, {"quantity": "the mean static electronic polarisability, in Å³", "methods_and_checks": ["ωB97M-V without its VV10 term, in PySCF, with all electrons in x2c-TZVPPall and diffuse functions. The polarisability is the electronic part alone, from the dipole in small static fields. The check that follows covers only the members that are marked as within it. On 16 measured polarisabilities (of hydrides, halides, three metallocenes and OsO4), ωB97M-V is off by a mean of 0.31 Å³ (3.6%), which passes the limit of 6% that was set beforehand, as do its trends."], "members": [{"member": "YCp3", "ωB97M-V": 27.9}, {"member": "YCp2(SiH3)", "ωB97M-V": 26.0}, {"member": "Y(SiH3)3", "ωB97M-V": 23.1}]}]}